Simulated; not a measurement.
{"property": "hyperfine couplings of a paramagnetic defect, as ESR and ENDOR would see them", "host": "zinc-blende GaP", "formula": "GaP", "defect": "Te on a site of P next to a vacancy of Ga", "symbol": "Te_P–v_Ga", "charge": 1, "spin_S": "3/2", "method": "Every coupling is calculated by DFT, and not measured, in the plane-wave PAW program VASP 6.6.1 (a patched build), with the tensors as in Szász, Hornos, Marsman and Gali (Phys. Rev. B 88, 075202). Each is under its method's name: the screened hybrid HSE06; DD-PBE0, an unscreened hybrid with a share of 1/ε∞ = 0.107 of exact exchange (with ε∞ from r²SCAN in our DFT code); the meta-GGA r²SCAN; or the GGA PBEsol. With less exact exchange a trapped carrier tends to spread further. The cell has 216 sites, on r²SCAN's lattice from our DFT code, with one mean-value k-point, a cutoff of 280 eV and the PAW files Ga_GW, P_GW and Te_GW. The starting structure and the spin came from an earlier search over sites, shapes and spins, in r²SCAN and HSE06 in our DFT code. HSE06 relaxed it at that spin, aiming at forces under 0.05 eV/Å. Each method was then made self-consistent at that one structure and spin, from HSE06's orbitals. To show the one k-point's error, which is probably smaller in the hybrids, PBEsol was also run on a 2×2×2 Monkhorst–Pack mesh. It leaves out the frozen core's polarisation at Ga, P and Te. No quadrupole coupling is given for Ga, as the field gradient there depends too much on the PAW file or on spin–orbit coupling. The calculation is scalar-relativistic, with no spin–orbit coupling, and so has no g shift and no orbital term. It has no vibrations either. Nuclear spins, moments and abundances are from EasySpin's table, after Stone (IAEA INDC(NDS)-0658 and 0650).", "lab_check": "For nuclei other than transition-metal guests' own, the method passed its check against 73 measured couplings of 45 centres: HSE06's median error in a coupling's size was 7%, with 65 within 30%. DD-PBE0's was 7%, r²SCAN's 10% and PBEsol's 19%. HSE06's median error in 16 measured quadrupole couplings' sizes was 8%, and 58 of 71 centres had the point group of their source's model. Signs weren't checked, and many of the measured values were read from abstracts or from others' tables. Another 8 measured centres have no finished calculation.", "known_error": "In tests in HSE06 on a few centres, the largest coupling of the atom with the most spin changed by up to 7% in a cell twice as large (5 centres, in SiC, AlN, Si₃N₄ and HfO₂), by up to 3% with a higher cutoff and finer grids (9 centres), and by under 1% when relaxed further (10). In the first two of those tests, weaker couplings changed by up to 11% and 6%. All of those were at the Γ point. For five more centres in smaller cells of InGaZnO₄, In₂O₃ and ZnO, three of them at a mean-value point, the higher cutoff and finer grids changed none by over 4%. In narrower gaps the spin reaches further, and the errors are larger: for Se⁺ in Si, in PBEsol, 512 sites on a mesh changed the nearest Si's coupling by about 20%, and a weaker one by over a factor of two. Each PAW file was tested on a few small radicals or free ions, against all-electron X2C in PySCF in the same functional, with the coupling's operator by our own code. Each isotope below has VASP's error in a for the worst test with s-like spin, and for the worst with pure p or d spin, whose a comes from polarisation alone, where there was such a test. Those errors are percentages of the all-electron HSE06 value, and a positive one lies on the side away from zero. With p or d spin, much of r²SCAN's and PBEsol's difference from HSE06 in a is this error in the core's treatment, so b and the atoms' spins compare the functionals more fairly. The field gradients weren't tested in that way. Quadrupole couplings of B, Zn, Ga, Ge and In may be somewhat off. Searching 61 defects again, with three times the random moves, found a lower state at 7 of their 183 stable charges (4%).", "definitions": "Couplings are for H = S·A·I, with the state's whole spin S, and include the sign of the isotope's magnetic moment. The isotropic part a is the contact term. The axial part b is half of the dipolar principal value of largest size, so an axial tensor has a + 2b along its axis and a − b across it. At g = 2, 28.0 MHz splits a line by 1 mT. Vzz is the electric field gradient's principal value of largest size, and η is |Vxx − Vyy|/|Vzz|. In the methods other than HSE06, b and Vzz are from the principal values whose axes lie nearest to HSE06's. An atom's spin is the net spin, in electrons, of all the space that is nearer to it than to any other atom, so a vacancy's is shared among its neighbours. The parts by angular momentum are those within its PAW sphere, which misses much of a diffuse orbital and can take in some of a neighbour's. Places are in Å from the defect's middle. They and the axes are in the Cartesian frame of the primitive cell below. A small v is a vacancy.", "notes": ["Another state, with Sz = 1/2, was relaxed too, and in HSE06 lies 0.01 eV below this one, which is too close to tell which is the ground state. That one has opposed spins, and so is a mixture of spin states, whose own energies usually lie further apart.", "In PBEsol and PBEsol on the mesh a level is partly filled, or a filled one lies above an empty one, so there the state isn't a gapped ground state at this spin."], "structure_in_HSE06": {"in_words": "One Te lies 0.51 Å from a 4-fold site of P, with 3 Ga at 2.68 Å. A 4-fold site of Ga is empty, 1.85 Å from the Te.", "atoms_as_element_x_y_z_spin": ["Te -0.53 0.53 -0.53 0.15", "P -0.90 -1.94 1.94 0.65", "P 1.94 0.90 1.94 0.65", "P 1.94 -1.94 -0.90 0.65", "Ga -2.24 -0.64 -2.24 0.03", "Ga 0.64 2.24 -2.24 0.03", "Ga -2.24 2.24 0.64 0.03"]}, "spin_on_all_atoms_by_element": {"HSE06": {"Ga": 0.25, "P": 2.59, "Te": 0.15}, "DD-PBE0": {"Ga": 0.29, "P": 2.54, "Te": 0.17}, "r²SCAN": {"Ga": 0.25, "P": 2.6, "Te": 0.15}, "PBEsol": {"Ga": 0.37, "P": 2.46, "Te": 0.17}, "PBEsol on the mesh": {"Ga": 0.36, "P": 2.48, "Te": 0.16}}, "isotopes": {"¹²⁵Te": {"I": "1/2", "γ/2π_MHz/T": -13.545, "natural_abundance_percent": 7.07, "tests_on_radicals": {"with s-like spin": {"all_electron_a_in_HSE06_MHz": -3150, "VASP's_error_percent": {"HSE06": -4, "r²SCAN": -17, "PBEsol": 0}}, "with pure p spin": {"all_electron_a_in_HSE06_MHz": 307, "VASP's_error_percent": {"HSE06": 92, "r²SCAN": 212, "PBEsol": 50}}, "VASP's_error_in_b_in_HSE06_percent": 3}}, "³¹P": {"I": "1/2", "γ/2π_MHz/T": 17.251, "natural_abundance_percent": 100.0, "tests_on_radicals": {"with s-like spin": {"all_electron_a_in_HSE06_MHz": 1159, "VASP's_error_percent": {"HSE06": 2, "r²SCAN": -4, "PBEsol": 3}}, "with pure p spin": {"all_electron_a_in_HSE06_MHz": 131, "VASP's_error_percent": {"HSE06": 14, "r²SCAN": -21, "PBEsol": 31}}, "VASP's_error_in_b_in_HSE06_percent": -1}}, "⁶⁹Ga": {"I": "3/2", "γ/2π_MHz/T": 10.248, "Q_barn": 0.171, "natural_abundance_percent": 60.108, "tests_on_radicals": {"with s-like spin": {"all_electron_a_in_HSE06_MHz": 1783, "VASP's_error_percent": {"HSE06": 1, "r²SCAN": -4, "PBEsol": 1}}, "with pure p spin": {"all_electron_a_in_HSE06_MHz": -310, "VASP's_error_percent": {"HSE06": 6, "r²SCAN": 39, "PBEsol": 2}}, "VASP's_error_in_b_in_HSE06_percent": 3}}}, "about_the_shells": "No symmetry was imposed on the runs. The approximate point group has those of the crystal's operations that keep the nearby atoms within 0.07 Å (0.2 Å in a flexible network, if its bonds match), and the main spins and their couplings within 15%, in HSE06 or on a mesh if one was run. Spins and tensors are averaged over it, since the supercell and its k-point often have less symmetry than the defect. Where they split like nuclei by more than that, the group found is too low. A shell is the nuclei of one element that lie about as far from the defect's middle and whose principal values match within about 5% of the largest, by symmetry or by chance. Its values are their mean, and its place, neighbours and axis are those of one of them. Only the defect's own atoms, those with the most spin and the most strongly coupled are given, and none that lies nearly as close to the defect's image in the next cell. The values are for one frozen structure, whose spin can be gathered on fewer atoms than ESR finds. A real centre that hops or tunnels between like distortions shows their average, and one on another of the host's sites may differ.", "approximate_point_group": "C3v", "shells": [{"nucleus": "¹²⁵Te", "count": 1, "role": "the defect's own", "place_Å": "-0.53 0.53 -0.53", "from_the_nearest_atom_with_the_most_spin_Å": 3.52, "neighbours": "3 Ga at 2.68 Å", "spin_on_each_atom": {"HSE06": 0.154, "DD-PBE0": 0.165, "r²SCAN": 0.154, "PBEsol": 0.174, "PBEsol on the mesh": 0.161}, "spin_in_its_sphere_in_HSE06": {"s": 0.028, "p": 0.107, "d": 0.008}, "isotropic_a_MHz": {"HSE06": -629, "DD-PBE0": -603, "r²SCAN": -634, "PBEsol": -573, "PBEsol on the mesh": -457}, "axial_b_MHz": {"HSE06": -50.5, "DD-PBE0": -51.6, "r²SCAN": -50.1, "PBEsol": -50.1, "PBEsol on the mesh": -44.5}, "principal_values_in_HSE06_MHz": [-730, -578, -578], "axis_of_b_in_HSE06": "0.58 -0.58 0.58"}, {"nucleus": "³¹P", "count": 3, "role": "the one with the most spin in HSE06", "place_Å": "1.94 0.90 1.94", "neighbours": "3 Ga at 2.35 to 2.37 Å", "spin_on_each_atom": {"HSE06": 0.655, "DD-PBE0": 0.594, "r²SCAN": 0.613, "PBEsol": 0.499, "PBEsol on the mesh": 0.498}, "spin_in_its_sphere_in_HSE06": {"s": 0.022, "p": 0.343, "d": -0.001}, "isotropic_a_MHz": {"HSE06": 108, "DD-PBE0": 88.5, "r²SCAN": 132, "PBEsol": 84.7, "PBEsol on the mesh": 88.2}, "axial_b_MHz": {"HSE06": 72.1, "DD-PBE0": 65.3, "r²SCAN": 66.7, "PBEsol": 53.3, "PBEsol on the mesh": 53.5}, "principal_values_in_HSE06_MHz": [253, 36.4, 36.3], "axis_of_b_in_HSE06": "0.59 0.56 0.59"}, {"nucleus": "³¹P", "count": 3, "place_Å": "4.62 0.83 4.62", "from_the_nearest_atom_with_the_most_spin_Å": 3.79, "neighbours": "4 Ga at 2.36 to 2.37 Å", "spin_on_each_atom": {"HSE06": 0.048, "DD-PBE0": 0.05, "r²SCAN": 0.051, "PBEsol": 0.05, "PBEsol on the mesh": 0.051}, "spin_in_its_sphere_in_HSE06": {"s": 0.003, "p": 0.028}, "isotropic_a_MHz": {"HSE06": 14.8, "DD-PBE0": 13.0, "r²SCAN": 17.5, "PBEsol": 13.2, "PBEsol on the mesh": 12.6}, "axial_b_MHz": {"HSE06": 6.36, "DD-PBE0": 6.57, "r²SCAN": 6.58, "PBEsol": 6.34, "PBEsol on the mesh": 6.57}, "principal_values_in_HSE06_MHz": [27.5, 8.65, 8.24], "axis_of_b_in_HSE06": "0.65 0.41 0.65"}, {"nucleus": "³¹P", "count": 6, "place_Å": "4.63 -1.90 -3.56", "from_the_nearest_atom_with_the_most_spin_Å": 3.79, "neighbours": "4 Ga at 2.36 Å", "spin_on_each_atom": {"HSE06": 0.045, "DD-PBE0": 0.048, "r²SCAN": 0.048, "PBEsol": 0.049, "PBEsol on the mesh": 0.047}, "spin_in_its_sphere_in_HSE06": {"s": 0.002, "p": 0.028}, "isotropic_a_MHz": {"HSE06": 10.8, "DD-PBE0": 9.03, "r²SCAN": 13.4, "PBEsol": 9.26, "PBEsol on the mesh": 10.7}, "axial_b_MHz": {"HSE06": 6.3, "DD-PBE0": 6.63, "r²SCAN": 6.55, "PBEsol": 6.53, "PBEsol on the mesh": 6.1}, "principal_values_in_HSE06_MHz": [23.4, 4.66, 4.36], "axis_of_b_in_HSE06": "-0.65 0.36 0.67"}, {"nucleus": "⁶⁹Ga", "count": 6, "place_Å": "3.28 2.21 0.51", "from_the_nearest_atom_with_the_most_spin_Å": 2.35, "neighbours": "4 P at 2.35 to 2.36 Å", "spin_on_each_atom": {"HSE06": 0.007, "DD-PBE0": 0.009, "r²SCAN": 0.005, "PBEsol": 0.011, "PBEsol on the mesh": 0.012}, "spin_in_its_sphere_in_HSE06": {"s": -0.004, "p": -0.002, "d": 0.011}, "isotropic_a_MHz": {"HSE06": -21.1, "DD-PBE0": -18.4, "r²SCAN": -18.2, "PBEsol": -13.8, "PBEsol on the mesh": -12.1}, "axial_b_MHz": {"HSE06": 0.99, "DD-PBE0": 1.08, "r²SCAN": 0.93, "PBEsol": 1.1, "PBEsol on the mesh": 1.02}, "principal_values_in_HSE06_MHz": [-22.6, -21.5, -19.1], "axis_of_b_in_HSE06": "0.64 0.68 -0.37"}, {"nucleus": "⁶⁹Ga", "count": 3, "place_Å": "3.26 -3.26 0.55", "from_the_nearest_atom_with_the_most_spin_Å": 2.36, "neighbours": "4 P at 2.35 to 2.37 Å", "spin_on_each_atom": {"HSE06": 0.014, "DD-PBE0": 0.016, "r²SCAN": 0.012, "PBEsol": 0.019, "PBEsol on the mesh": 0.018}, "spin_in_its_sphere_in_HSE06": {"s": -0.003, "p": 0.002, "d": 0.012}, "isotropic_a_MHz": {"HSE06": -14.8, "DD-PBE0": -12.1, "r²SCAN": -12.3, "PBEsol": -7.33, "PBEsol on the mesh": -10.1}, "axial_b_MHz": {"HSE06": 1.54, "DD-PBE0": 1.57, "r²SCAN": 1.41, "PBEsol": 1.55, "PBEsol on the mesh": 1.57}, "principal_values_in_HSE06_MHz": [-16.9, -15.9, -11.8], "axis_of_b_in_HSE06": "-0.60 0.60 -0.54"}, {"nucleus": "⁶⁹Ga", "count": 3, "place_Å": "-2.24 -0.64 -2.24", "from_the_nearest_atom_with_the_most_spin_Å": 4.58, "neighbours": "3 P at 2.34 to 2.35 Å and 1 Te at 2.68 Å", "spin_on_each_atom": {"HSE06": 0.028, "DD-PBE0": 0.029, "r²SCAN": 0.029, "PBEsol": 0.03, "PBEsol on the mesh": 0.027}, "spin_in_its_sphere_in_HSE06": {"s": 0.001, "p": 0.017, "d": 0.003}, "isotropic_a_MHz": {"HSE06": 3.81, "DD-PBE0": 3.7, "r²SCAN": 4.14, "PBEsol": 5.18, "PBEsol on the mesh": 4.04}, "axial_b_MHz": {"HSE06": 2.53, "DD-PBE0": 2.58, "r²SCAN": 2.68, "PBEsol": 2.45, "PBEsol on the mesh": 2.31}, "principal_values_in_HSE06_MHz": [8.87, 1.33, 1.24], "axis_of_b_in_HSE06": "0.59 0.56 0.59"}, {"nucleus": "³¹P", "count": 3, "place_Å": "-3.54 0.83 -3.54", "from_the_nearest_atom_with_the_most_spin_Å": 6.68, "neighbours": "4 Ga at 2.35 to 2.38 Å", "spin_on_each_atom": {"HSE06": 0.012, "DD-PBE0": 0.015, "r²SCAN": 0.015, "PBEsol": 0.018, "PBEsol on the mesh": 0.021}, "spin_in_its_sphere_in_HSE06": {"s": 0.001, "p": 0.007}, "isotropic_a_MHz": {"HSE06": 4.81, "DD-PBE0": 5.0, "r²SCAN": 6.34, "PBEsol": 5.88, "PBEsol on the mesh": 4.07}, "axial_b_MHz": {"HSE06": 1.57, "DD-PBE0": 1.81, "r²SCAN": 1.79, "PBEsol": 2.05, "PBEsol on the mesh": 2.57}, "principal_values_in_HSE06_MHz": [7.95, 3.32, 3.17], "axis_of_b_in_HSE06": "0.66 -0.37 0.66"}], "zero_field_splitting": {"about": "It's for H = D(Sz² − S(S+1)/3) + E(Sx² − Sy²), and has only the electrons' magnetic dipole interaction, in one spin-polarised determinant. That leaves out spin–orbit coupling, which matters beside heavier atoms, or where two spins share one atom or a diatomic. It isn't corrected for spin contamination, which can change it by tens of per cent. A D or an E under about 150 MHz can be wholly the supercell's, and where E is near D/3, D's sign means little. Unless symmetry makes it zero, a small E beside a large D is rough, and is given only as a bound. It missed its check against 8 measured centres in diamond, SiC and h-BN: HSE06's median error in D's size was 42%, with 6 too large, and PBEsol's was 23%.", "D_MHz": {"HSE06": 423, "DD-PBE0": 331, "r²SCAN": 384, "PBEsol": 230}, "size_of_E_MHz": {"HSE06": 0, "DD-PBE0": 0, "r²SCAN": 0, "PBEsol": 0}, "axis_in_HSE06": "0.58 -0.58 0.58"}, "agreement_between_methods": {"about": "Each is against HSE06. The overlap is 1 − Σ|s − s′|/Σ(|s| + |s′|) over all atoms, and is 1 where their spins are the same. The counts and the mean are over the shells above that have a principal value of 5 MHz or more in HSE06, and the mean is of the changes' sizes, in the principal value whose axis lies nearest to that of HSE06's largest.", "DD-PBE0": {"overlap_of_the_atoms'_spins": 0.94, "shells_with_the_same_sign_of_a": "8 of 8", "same_strongest_shell": true, "mean_change_in_the_largest_principal_value_percent": 8}, "r²SCAN": {"overlap_of_the_atoms'_spins": 0.95, "shells_with_the_same_sign_of_a": "8 of 8", "same_strongest_shell": true, "mean_change_in_the_largest_principal_value_percent": 11}, "PBEsol": {"overlap_of_the_atoms'_spins": 0.85, "shells_with_the_same_sign_of_a": "8 of 8", "same_strongest_shell": true, "mean_change_in_the_largest_principal_value_percent": 20}}, "host_crystal": {"space_group": "F-43m", "primitive_cell_Å": ["2.7260 -2.7260 0.0000", "-2.7260 0.0000 -2.7260", "2.7260 2.7260 0.0000"], "supercell_matrix": [[-3, -6, -3], [-3, 0, 3], [-3, 0, -3]], "nearest_image_Å": 16.4}, "run_times": ["a rough start in PBEsol or PBEsol+U, an HSE06 relaxation, and the couplings in HSE06 and then in the three other methods, and in PBEsol on a mesh, in VASP (215 atoms): 7,401 s on 32 vCPUs (AMD EPYC).", "a rough start in PBEsol or PBEsol+U and an HSE06 relaxation of the other state, in VASP (215 atoms): 1,389 s on 32 vCPUs (AMD EPYC)."]}